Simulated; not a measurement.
{"formula": "ZnNi2WO6", "space_group": "R3", "property": "piezoelectric response", "method": {"name": "r²SCAN+U (U = 2.4 eV on Ni and 3 eV on W), from the Berry phases and stresses of strained cells, the Born charges and the vibrations at Γ, at 0 K, with those charges from Berry phases, and with the electronic permittivity in HSE06, in its magnetic order", "program": "dft", "known_error": "In our tests of r²SCAN on three crystals like wurtzite, d₃₃ was 2 to 20% from the measured one, and a soft crystal's coefficients, or those whose electrons' and atoms' parts largely cancel, can be much further off; none of those tests was on a magnet."}, "notes": ["Perturbation theory here doesn't take r²SCAN with spin, so the electronic permittivity, on which k² and g rest in part, is HSE06's. In our tests HSE06's electronic permittivity was 5% below the measured one in MnO, and 7 to 25% below PBEsol+U's in four oxides.", "The coefficients are the independent ones of one domain, in Voigt's notation, with x along a and y in the plane of a and b. e is for a held strain, and d for a free crystal. Both change sign in the inverted crystal.", "The values leave out spin–orbit coupling.", "The remaining notes are on the crystal's structure and ground state.", "In our tests on oxides of divalent Mn or Ni, the gap in r²SCAN with a U was mostly too narrow, by up to 1.8 eV.", "r²SCAN+U can choose the wrong magnetic order, or give one to a crystal that really has none."], "values": {"largest_longitudinal_e_C_per_m2": 3.2, "largest_longitudinal_d_pC_per_N": 27.6, "largest_shear_d_pC_per_N": 49.5, "size_of_hydrostatic_d_pC_per_N": 24.2, "largest_longitudinal_g_mV_m_per_N": 119, "largest_thickness_coupling_k2_percent": 24.9, "largest_shear_thickness_coupling_k2_percent": 33.7, "largest_clamped_film_e31f_C_per_m2": 2.08, "largest_harvesting_figure_GPa": 22.2, "e_C_per_m2": {"e11": 0.38, "e14": -0.52, "e15": -1.22, "e22": -0.39, "e31": -2.9, "e33": -3.02}, "d_pC_per_N": {"d11": 7.1, "d14": -19.4, "d15": -44.3, "d22": -8.2, "d31": -6.2, "d33": -11.7}, "elastic_constants_GPa": {"C11": 244, "C12": 102, "C13": 63.3, "C33": 190, "C44": 36.6, "C14": 19.9, "C15": 5.4}}, "structure": {"cell": {"a": 5.122, "c": 13.944}, "sites": [["Zn", "3a", 0, 0, 0], ["Ni", "3a", 0, 0, 0.2232], ["Ni", "3a", 0, 0, 0.724], ["W", "3a", 0, 0, 0.522], ["O", "9b", 0.0216, 0.6843, 0.1286], ["O", "9b", 0.0441, 0.3734, 0.2879]], "relaxed_in": "r²SCAN+U (U = 2.4 eV on Ni and 3 eV on W)", "starting_structure": "a calculated one, made by putting other elements into a structure from the Materials Project or the Crystallography Open Database and relaxing it with the learned potential PET-OMat"}, "ground_state": {"method": "r²SCAN+U", "program": "dft", "energy_above_hull_meV_per_atom": 50, "magnetic_order": "antiferromagnetic"}, "notes_on_the_results": {"notes": ["The longitudinal e is largest in size along (x, y, z) = (0.15, 0.57, 0.81), at −3.20 C/m². Of that, −0.14 comes from the electrons with the atoms held, and −3.06 from the atoms' shifts, to which the vibration at 83 cm⁻¹ (79% Zn and 14% O, by kinetic energy) gives −1.92.", "A plate's most nearly longitudinal thickness vibration has a coupling k² of up to 24.9%, with the plate's normal along (x, y, z) = (0.10, 0.70, 0.71). Along it, the static permittivity with the cell held is 21.3, and the stiffness against stretching is 156 GPa. A shear thickness vibration's k² is up to 33.7%, with the normal along (x, y, z) = (0.64, 0.77, 0.00). Its motion is along (x, y, z) = (−0.34, 0.25, 0.91), with an e of 1.32 C/m² in size and a stiffness at zero field of 27.4 GPa. The static permittivity along that normal is 14.1.", "In a film that its substrate holds in the plane, the transverse coefficient e₃₁,f, which is the charge on its faces for a stretch in the plane, is up to 2.08 C/m² in size, with the film's normal along (x, y, z) = (0.18, 0.06, 0.98). With that normal, e₃₁,f is −2.08 C/m² for a stretch along (x, y, z) = (−0.37, 0.93, 0.01), against −1.21 for one across that. Of the −2.08, +0.22 comes from the electrons with the atoms held, and −2.30 from the atoms' shifts, to which the vibration at 83 cm⁻¹ (79% Zn and 14% O, by kinetic energy) gives −1.83. The harvesting figure e₃₁,f²/ε is up to 22.2 GPa, with the normal along (x, y, z) = (0.13, 0.99, −0.03), where e₃₁,f is 1.95 C/m² in size and the film's relative permittivity is 19.4.", "In size, the largest longitudinal d is 27.6 pC/N, along (x, y, z) = (0.20, 0.81, 0.55). The largest voltage coefficient g of a plate with electrodes on its faces, which is d over the free crystal's permittivity, both along its normal, is 119 mV m/N, along (x, y, z) = (0.21, 0.87, 0.45). The largest shear coefficient of any cut is 49.5 pC/N in size, with the field along (x, y, z) = (0.71, 0.71, 0.05), and the shear in a plane that contains the field. The hydrostatic coefficient, which is the polarisation that an equal pressure on all sides gives, is 24.2 pC/N in size. For a field along the polar axis, in whichever sense gives the larger result, the least of the three principal strain coefficients is 6.2 pC/N, so the crystal swells in every direction.", "For comparison, the crystal was relaxed again and calculated wholly in PBEsol, with a U of 6.2 eV on Ni and 6.2 eV on W. Its volume there is 0.1% smaller. Its gap on the k-mesh is then 2.81 eV. That gives a largest longitudinal e of 3.51 C/m² and d of 32.6 pC/N. That relaxation, and any run in PBEsol with phonons or Berry phases, count in this record's times, but not in its values."]}, "run_times": {"this_property": ["r²SCAN+U finite-difference Γ-point phonons with their ground state (20 atoms, 81 k-points, spin-polarised): 6.4 min on 16 vCPUs (Intel Xeon).", "r²SCAN+U single point with Berry-phase polarisation, 26 runs (20 atoms, spin-polarised): from 20 s to 2.5 min (both of those: 6×6×6 k-mesh) on 16 vCPUs (Intel Xeon), summing to 32 min.", "HSE06 single point (20 atoms, 25 k-points, spin-polarised): 32 s on 16 vCPUs (Intel Xeon).", "HSE06 DFPT permittivity and Born charges with their ground state (20 atoms, 25 k-points, further k-points of its own for the field's response, spin-polarised): 6.6 min on 32 vCPUs (Intel Xeon).", "PBEsol+U single point (20 atoms, 49 k-points, spin-polarised): 22 s on 4 vCPUs (Intel Xeon).", "PBEsol+U single point (20 atoms, 242 k-points, spin-polarised): 15 s on 16 vCPUs (Intel Xeon).", "PBEsol+U relaxation (20 atoms, 49 k-points, spin-polarised, 6 steps): 18 s on 16 vCPUs (AMD EPYC).", "PBEsol+U single point with band energies, 3 runs (20 atoms, 242 k-points, spin-polarised): from 22 s (bands at 15 k-points) to 24 s (bands at 47 k-points) on 16 vCPUs (Intel Xeon), summing to 69 s.", "PBEsol+U DFPT Γ-point phonons, permittivity and Born charges with their ground state (20 atoms, 81 k-points, further k-points of its own for the field's response, spin-polarised): 2.7 min on 16 vCPUs (Intel Xeon).", "PBEsol+U single point with Berry-phase polarisation (20 atoms, 5×5×5 k-mesh, spin-polarised): 30 s on 4 vCPUs (Intel Xeon).", "PBEsol+U single point with Berry-phase polarisation, 4 runs (20 atoms, 5×5×5 k-mesh, spin-polarised): 20 to 37 s each on 16 vCPUs (Intel Xeon), summing to 1.8 min.", "Together these used 16 vCPU-hours."]}}